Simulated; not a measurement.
{"series": "β-Hydride elimination from NHiPr in MCl3(NHiPr), in the gas", "what_changes": "the central atom, M", "about": "These values are gathered from the members' own records, and the series may have further members that aren't given here. A pair of members is compared in the methods that have both. The methods disagree on it if two put it in opposite orders, each by more than any stated margin, and it's otherwise too close to tell if one is within that margin. Signs are counted likewise. A percentage is null where the mean size is within the margin. Agreement between methods doesn't show that they're right.", "quantities": [{"quantity": "the reaction's enthalpy at 298 K, in kJ/mol", "methods_and_checks": ["Single points, in Gaussian bases, on PBE0-D3(BJ) structures, with shared vibrational and spin–orbit terms. CCSD(T) is in a triple-zeta basis, with MP2's correction to quadruple zeta. A member may never have been made. The check that follows covers only the members that are marked as within it. On 16 measured enthalpies of reductive elimination (of H2, CH4, SiH4 or a halogen, mostly from groups 13 and 14), ωB97M-V is off by a mean of 11 kJ/mol (3.7%), and passes the marks that were set beforehand."], "members": [{"member": "TiCl3(NHiPr)", "ωB97M-V": 204.3, "PBE0-D3(BJ)": 222.0, "r²SCAN-D4": 221.7, "ωB97M(2)": 221.2, "CCSD(T)": 220.2}, {"member": "ZrCl3(NHiPr)", "ωB97M-V": 211.3, "PBE0-D3(BJ)": 222.8, "r²SCAN-D4": 218.5, "ωB97M(2)": 219.4, "CCSD(T)": 217.2}, {"member": "HfCl3(NHiPr)", "ωB97M-V": 208.7, "PBE0-D3(BJ)": 219.2, "r²SCAN-D4": 216.2, "ωB97M(2)": 217.6, "CCSD(T)": 217.6}, {"member": "SiCl3(NHiPr)", "ωB97M-V": 157.6, "PBE0-D3(BJ)": 162.4, "r²SCAN-D4": 155.5, "ωB97M(2)": 157.8, "CCSD(T)": 155.1}, {"member": "GeCl3(NHiPr)", "ωB97M-V": 100.9, "PBE0-D3(BJ)": 107.8, "r²SCAN-D4": 100.7, "ωB97M(2)": 105.5, "CCSD(T)": 104.2}, {"member": "SnCl3(NHiPr)", "ωB97M-V": 86.9, "PBE0-D3(BJ)": 93.7, "r²SCAN-D4": 88.8, "ωB97M(2)": 91.6, "CCSD(T)": 91.0}], "agreement": {"margin": 4.0, "all methods": {"on_each_member's_sign": {"agree": 6, "disagree": 0}, "on_each_pair's_order": {"agree": 12, "disagree": 1, "too_close_to_tell": 2}}, "PBE0-D3(BJ) against ωB97M-V": {"on_each_member's_sign": {"agree": 6, "disagree": 0}, "on_each_pair's_order": {"agree": 12, "disagree": 0, "too_close_to_tell": 3}, "mean_difference": 9.7, "mean_absolute_difference_as_percent_of_the_mean_size": 6.0, "mean_absolute_difference_in_changes_between_members_as_percent_of_their_mean_size": 8.3}, "r²SCAN-D4 against ωB97M-V": {"on_each_member's_sign": {"agree": 6, "disagree": 0}, "on_each_pair's_order": {"agree": 12, "disagree": 1, "too_close_to_tell": 2}, "mean_difference": 5.28, "mean_absolute_difference_as_percent_of_the_mean_size": 3.7, "mean_absolute_difference_in_changes_between_members_as_percent_of_their_mean_size": 12.7}, "ωB97M(2) against ωB97M-V": {"on_each_member's_sign": {"agree": 6, "disagree": 0}, "on_each_pair's_order": {"agree": 12, "disagree": 0, "too_close_to_tell": 3}, "mean_difference": 7.23, "mean_absolute_difference_as_percent_of_the_mean_size": 4.5, "mean_absolute_difference_in_changes_between_members_as_percent_of_their_mean_size": 10.1}, "CCSD(T) against ωB97M-V": {"on_each_member's_sign": {"agree": 6, "disagree": 0}, "on_each_pair's_order": {"agree": 12, "disagree": 0, "too_close_to_tell": 3}, "mean_difference": 5.93, "mean_absolute_difference_as_percent_of_the_mean_size": 4.2, "mean_absolute_difference_in_changes_between_members_as_percent_of_their_mean_size": 11.1}}}, {"quantity": "the saddle point's enthalpy over the separate reactants at 298 K, in kJ/mol", "methods_and_checks": ["Single points, in Gaussian bases, on PBE0-D3(BJ) structures, with shared vibrational and spin–orbit terms. CCSD(T) is in a triple-zeta basis, with MP2's correction to quadruple zeta. A member may never have been made. The check that follows covers only the members that are marked as within it. A check on 9 measured activation energies (of β-hydride elimination from alkyls of B, Al and Ga, and of the decay of SiH4, Si2H6 and GeH4) missed its marks, as only 5 gave a saddle in PBE0. With ωB97M-V added for such saddles, 9 of the same cases give one, and ωB97M-V is off by a mean of 10 kJ/mol (6.3%), and most on Si2H6, whose saddle lies under its products. Its changes between like molecules are 83% off, and too few are clear for a verdict."], "members": [{"member": "TiCl3(NHiPr)", "note": "In enthalpy the saddle lies below the separate products, so parting those takes more than this barrier.", "ωB97M-V": 167.3, "PBE0-D3(BJ)": 173.1, "r²SCAN-D4": 171.9, "ωB97M(2)": 177.8, "CCSD(T)": 176.1}, {"member": "ZrCl3(NHiPr)", "note": "In enthalpy the saddle lies below the separate products, so parting those takes more than this barrier.", "ωB97M-V": 145.3, "PBE0-D3(BJ)": 149.8, "r²SCAN-D4": 143.6, "ωB97M(2)": 151.3, "CCSD(T)": 151.6}, {"member": "HfCl3(NHiPr)", "note": "In enthalpy the saddle lies below the separate products, so parting those takes more than this barrier.", "ωB97M-V": 149.3, "PBE0-D3(BJ)": 152.6, "r²SCAN-D4": 147.8, "ωB97M(2)": 153.2, "CCSD(T)": 157.9}, {"member": "SiCl3(NHiPr)", "ωB97M-V": 278.8, "PBE0-D3(BJ)": 269.2, "r²SCAN-D4": 260.9, "ωB97M(2)": 285.7, "CCSD(T)": 289.5}, {"member": "GeCl3(NHiPr)", "ωB97M-V": 262.9, "PBE0-D3(BJ)": 253.6, "r²SCAN-D4": 241.1, "ωB97M(2)": 270.4, "CCSD(T)": 273.5}, {"member": "SnCl3(NHiPr)", "ωB97M-V": 210.2, "PBE0-D3(BJ)": 202.7, "r²SCAN-D4": 189.3, "ωB97M(2)": 214.6, "CCSD(T)": 216.8}], "agreement": {"margin": 4.0, "all methods": {"on_each_member's_sign": {"agree": 6, "disagree": 0}, "on_each_pair's_order": {"agree": 14, "disagree": 0, "too_close_to_tell": 1}}, "PBE0-D3(BJ) against ωB97M-V": {"on_each_member's_sign": {"agree": 6, "disagree": 0}, "on_each_pair's_order": {"agree": 14, "disagree": 0, "too_close_to_tell": 1}, "mean_difference": -2.13, "mean_absolute_difference_as_percent_of_the_mean_size": 3.3, "mean_absolute_difference_in_changes_between_members_as_percent_of_their_mean_size": 12.3}, "r²SCAN-D4 against ωB97M-V": {"on_each_member's_sign": {"agree": 6, "disagree": 0}, "on_each_pair's_order": {"agree": 14, "disagree": 0, "too_close_to_tell": 1}, "mean_difference": -9.87, "mean_absolute_difference_as_percent_of_the_mean_size": 5.6, "mean_absolute_difference_in_changes_between_members_as_percent_of_their_mean_size": 19.6}, "ωB97M(2) against ωB97M-V": {"on_each_member's_sign": {"agree": 6, "disagree": 0}, "on_each_pair's_order": {"agree": 14, "disagree": 0, "too_close_to_tell": 1}, "mean_difference": 6.53, "mean_absolute_difference_as_percent_of_the_mean_size": 3.2, "mean_absolute_difference_in_changes_between_members_as_percent_of_their_mean_size": 4.1}, "CCSD(T) against ωB97M-V": {"on_each_member's_sign": {"agree": 6, "disagree": 0}, "on_each_pair's_order": {"agree": 14, "disagree": 0, "too_close_to_tell": 1}, "mean_difference": 8.6, "mean_absolute_difference_as_percent_of_the_mean_size": 4.3, "mean_absolute_difference_in_changes_between_members_as_percent_of_their_mean_size": 3.3}}}]}